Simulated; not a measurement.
{"formula": "Nd2Zr2O7", "space_group": "Fd-3m", "property": "large polarons", "method": {"name": "r²SCAN, by Fröhlich's model and Feynman's solution of it, from the band masses, the Born charges and the vibrations at Γ", "program": "our DFT code", "known_error": "In our tests on six simple semiconductors and halides, the electrons' coupling lay within 20% of the value that follows from measurements in five (listed by Devreese, arXiv:cond-mat/0004497) and was half of it in CuCl (whose measured phonon we took from memory), and holes, edges of d or f bands and compounds of Pb, Bi or Po weren't tested; none of those tests used our PAW files with 4f in the core."}, "notes": ["With 4f held in the core, the band edges are those of the other electrons, and the real crystal may have a 4f level between them.", "Masses are in electron masses, at the polar phonons' energy from each band edge, and α is the Fröhlich coupling. The model leaves out short-range forces, which can trap a carrier whatever its α.", "The remaining notes are on the crystal's structure and ground state.", "Nd is calculated as trivalent, with its 4f electrons held in the core, so their moment and levels are left out. Its PAW file is pslibrary's, regenerated with an added f projector that was set by agreement with VASP.", "The gap in r²SCAN is usually too narrow, but the 4f levels that are left out, above all Pr's and Tb's, can really lie inside a wide gap, and make the real one narrower still."], "caution": "The crystal's structure or ground state is in some doubt; see the notes after the results.", "values": {"electron_frohlich_coupling": 2.52, "electron_polaron_binding_meV": 181, "electron_polaron_mass_m_e": 1.4, "hole_frohlich_coupling": null, "hole_polaron_binding_meV": null, "hole_polaron_mass_m_e": null, "mean_longitudinal_polar_phonon_meV": 69}, "structure": {"origin_choice": 2, "cell": {"a": 10.709}, "sites": [["Nd", "16c", 0, 0, 0], ["Zr", "16d", 0.5, 0.5, 0.5], ["O", "8a", 0.125, 0.125, 0.125], ["O", "48f", 0.4157, 0.125, 0.125]], "relaxed_in": "r²SCAN", "starting_structure": "a measured one from the Crystallography Open Database"}, "ground_state": {"method": "r²SCAN", "program": "our DFT code", "energy_above_hull_meV_per_atom": 0, "magnetic_order_without_4f_moments": "none"}, "notes_on_the_results": {"notes": ["ε∞ is 4.44 and ε₀ is 33.4, and 1/ε∞ − 1/ε₀, as a mean over directions, is 0.195. The longitudinal polar modes that screen most lie between 29 and 83 meV.", "Electrons, at Γ: the conductivity mass is 0.82, and α uses ⟨√m⟩² = 0.82. Summed over the polar modes, α is 2.52, and with a mean phonon of 69 meV the length √(ħ/2mω) is 8.2 Å. The polaron is bound by 181 meV, and its mass is 1.4.", "Holes, at X: the conductivity mass is 1.6, and α uses ⟨√m⟩² = 1.6, over 2 bands. Summed over the polar modes, α is 3.51, and with a mean phonon of 69 meV the length √(ħ/2mω) is 5.9 Å. The polaron is bound by 255 meV, and its mass is 3.6. The bands' mixing, which is left out, would make the polaron heavier. By direction and band, the masses run from about 0.78 to 2.8 or more, so one mass stands for them only roughly. So heavy a carrier, with so short a length, may really be a small polaron, which this model doesn't describe. None of these numbers for the holes counts as a value, since in r²SCAN another valley at Γ, or a flat stretch of the band, lies within 0.05 eV of their edge, and the model leaves that out.", "The remaining notes are on the crystal's structure and ground state.", "Learned potentials relaxed some other structures of this formula and put them higher, and DFT didn't calculate them, so one may still be lower."]}, "run_times": {"this_property": ["Our DFT code, r²SCAN DFPT Γ-point phonons, permittivity and Born charges with their ground state (22 atoms, 3×3×3 k-mesh, 4×4×4 k-mesh for the field's response in a reduced basis): 2.6 min on 16 vCPUs (AMD EPYC).", "Our DFT code, r²SCAN single point with band energies, 2 runs (22 atoms, 3×3×3 k-mesh): 7 s (bands at 56 k-points) and 9 s (bands at 49 k-points) on 16 vCPUs (AMD EPYC).", "Our DFT code, r²SCAN single point with band energies, 2 runs (22 atoms, 3×3×3 k-mesh, bands at 2 k-points): 8 s each on 4 vCPUs (AMD EPYC).", "Together these used 46 vCPU-minutes."]}}